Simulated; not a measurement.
{"formula": "Cs2CdNiF6", "space_group": "Fm-3m", "property": "electric field gradients and quadrupole couplings", "method": {"name": "r²SCAN+U (U = 2.4 eV on Ni)", "program": "dft", "known_error": "In our tests on 74 crystals, none a known magnet or with a U, 83 quadrupole couplings lay typically 10% from the measured ones, but small ones can be far off, and in four salts with nearly degenerate d orbitals Fe's Mössbauer splittings were mostly 1.6 to 3 times too large."}, "notes": ["The gradients are for atoms at rest. Vzz is the tensor's principal value of largest size.", "The gradients are those of the magnetic state, whose order, uneven filling of the orbitals or slight distortion can give a site a gradient or an asymmetry that the structure's symmetry forbids. Where it makes a site's atoms differ, the largest is given.", "The remaining notes are on the crystal's structure and ground state.", "In our tests on five chlorides and bromides, the gap in r²SCAN with a U was up to 1.5 eV too narrow. We have tested no fluoride, whose gap may be several eV too narrow.", "r²SCAN+U can choose the wrong magnetic order, or give one to a crystal that really has none."], "values": {"sites": {"Cs": {"Vzz_1e21_V_per_m2": 0.0}, "Cd": {"Vzz_1e21_V_per_m2": 0.012, "asymmetry": 0.0}, "Ni": {"Vzz_1e21_V_per_m2": 0.0}, "F": {"Vzz_1e21_V_per_m2": 10.6, "asymmetry": 0.0, "Vzz_axis": "along ⟨100⟩ (along its bonds to Cd and Ni)"}}}, "structure": {"cell": {"a": 8.641}, "sites": [["Cs", "8c", 0.25, 0.25, 0.25], ["Cd", "4a", 0, 0, 0], ["Ni", "4b", 0.5, 0.5, 0.5], ["F", "24e", 0.2624, 0, 0]], "relaxed_in": "r²SCAN+U (U = 2.4 eV on Ni)", "starting_structure": "a calculated one from the Alexandria database"}, "ground_state": {"method": "r²SCAN+U", "program": "dft", "energy_above_hull_meV_per_atom": 17, "magnetic_order": "antiferromagnetic"}, "notes_on_the_results": {"notes": ["Among the atoms of F, Vzz lies along 3 different directions.", "By Löwdin's projections, F's p orbital along the axis of Vzz holds 1.83 electrons, and the two across it 1.92 each on average. These counts move charge from anions to cations, so they compare only between sites with like neighbours, and to about 0.03 electron. In our tests an imbalance of under 0.2 electron followed the gradient poorly."]}, "run_times": {"this_property": ["r²SCAN+U single point with electric field gradients (20 atoms, 108 k-points, spin-polarised): 73 s on 4 vCPUs (Intel Xeon).", "r²SCAN+U single point (20 atoms, 108 k-points, spin-polarised): 93 s on 4 vCPUs (Intel Xeon).", "Together these used 11 vCPU-minutes."]}}